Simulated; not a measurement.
{"formula": "SrMg2GaGe", "space_group": "I4mm", "property": "Bader charges", "method": {"name": "r²SCAN, with Bader's analysis of the density", "program": "our DFT code", "known_error": "In our tests on over 100 crystals, our DFT code's and VASP's mean charges of an element differed by 0.01 e in the median, and by about 0.3 e at most, in perchlorates, where our DFT code's match a calculation with all the electrons."}, "notes": ["A Bader charge is not an oxidation state: in a salt it's usually smaller, and in an alloy it also counts how the atoms share the space.", "Our own script averages the atoms' charges, and gives any maximum of the density on a bond between two like atoms of a non-metal or metalloid to those atoms.", "Electrons between the atoms, as in an electride, count as an atom's unless the density has a maximum there."], "values": {"mean_charges_e": {"Sr": 1.37, "Mg": 1.42, "Ga": -1.99, "Ge": -2.23}, "mean_basin_volumes_Å3": {"Sr": 20.6, "Mg": 8.2, "Ga": 39.7, "Ge": 41.0}}, "structure": {"cell": {"a": 4.494, "c": 11.655}, "sites": [["Sr", "2a", 0, 0, 0], ["Mg", "4b", 0, 0.5, 0.2467], ["Ga", "2a", 0, 0, 0.3888], ["Ge", "2a", 0, 0, 0.6056]], "relaxed_in": "r²SCAN", "starting_structure": "a calculated one from the Open Quantum Materials Database"}, "ground_state": {"method": "r²SCAN", "program": "our DFT code", "energy_above_hull_meV_per_atom": 0, "magnetic_order": "none"}, "run_times": {"this_property": ["Our DFT code, r²SCAN single point with Bader charges (5 atoms, 864 k-points): 21 s on 4 vCPUs (AMD EPYC)."]}}